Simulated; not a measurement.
{"formula": "MnB", "space_group": "Pnma", "property": "phonon-limited electrical resistivity", "method": {"name": "Harmonic phonons and their coupling to each spin's electrons by linear response in PBEsol, without spin–orbit coupling, and then the Boltzmann equation with the spins held in the ground state's order, whose result our own script scales to the converged plasma energies", "program": "dft", "known_error": "It leaves out magnons and disorder of the spins, and in our tests it gave 0.24 to 0.79 times the measured resistivities of seven magnets that are ordered at 300 K, and Fe's current a polarisation of 21%, against 77% measured in a film (arXiv:2412.20531)."}, "notes": ["The mesh of phonons stands for a supercell 12 Å wide.", "The resistivity that is given without an axis is the inverse of the conductivity's mean over directions, any mean free path is a mean too, and each plasma energy a root mean square.", "Magnons and disorder of the spins are left out. They add to the resistivity and mix the two spins' currents, the more so the nearer the ordering temperature is, which isn't calculated here.", "A magnet's phonons are interpolated plainly, with no correction from the mesh for the Fermi surface, which can put λ a fifth or more off.", "These numbers are for spins that are held in order, which can itself make directions differ. If the real crystal orders only below 300 K, or not at all, then at 300 K its current isn't polarised, and any disordered moments may scatter more than the phonons do.", "It's in PBEsol since the DFT code's linear response in r²SCAN doesn't take magnets.", "The remaining notes are on the crystal's structure and ground state.", "r²SCAN can give a metal moments that are too large, or that the real one lacks, and can choose the wrong order."], "caution": "Some of these results are doubtful; see the notes after them.", "values": {"resistivity_300K_microohm_cm": 25, "resistivity_by_axis_300K_microohm_cm": {"a": 28, "b": 34, "c": 18}, "current_weighted_mean_free_path_300K_nm": 5.9, "currents_spin_polarisation_towards_the_majority_percent": -53, "largest_size_of_that_polarisation_along_any_direction_percent": 58, "carriers_by_spin": {"majority": {"plasma_energy_eV": 2.0, "states_at_fermi_level_per_eV_per_atom": 0.41, "electron_phonon_coupling_lambda": 0.42, "transport_electron_phonon_coupling": 0.43}, "minority": {"plasma_energy_eV": 3.0, "states_at_fermi_level_per_eV_per_atom": 0.19, "electron_phonon_coupling_lambda": 0.3, "transport_electron_phonon_coupling": 0.31}}}, "measured": ["The measured Curie temperature is 574 K, by differential scanning calorimetry, on a powder (Kalyon et al., APL Materials, 2023).", "Measured: resistivity 57 μΩ cm (293 K)."], "structure": {"cell": {"a": 5.482, "b": 2.957, "c": 4.107}, "sites": [["Mn", "4c", 0.1748, 0.25, 0.1225], ["B", "4c", 0.0339, 0.25, 0.6161]], "relaxed_in": "r²SCAN", "starting_structure": "a measured one from the Crystallography Open Database"}, "ground_state": {"method": "r²SCAN", "program": "dft", "energy_above_hull_meV_per_atom": 0, "magnetic_order": "ferromagnetic"}, "notes_on_the_results": {"notes": ["The values aren't for the structure given, but for the one to which it relaxes again in PBEsol, where its volume is 3.1% smaller and its cell's proportions change by 2%. The moments within its atoms' spheres are 23% below the ground state's, and its net moment is 1.74 μB per formula unit, against the ground state's 2.08.", "The current is shared between the spins by Ziman's formula, as if only phonons scattered, and no collision flipped a spin. Its polarisation is then −53% in the mean over directions, and runs from −58% to −44% with the direction.", "Any mean free path isn't scaled to the converged plasma energies, and its convergence wasn't checked. With an eighth of the points on the mesh for the Fermi surface, the resistivity differs by up to 1%. For any spin that carries much of the current, the full mesh's density of states is within 3% of the converged one. The phonons' own mesh wasn't refined. At q = (0, 0, 0.5), q = (0, 0.5, 0.5), q = (0.5, 0, 0.5) and q = (0.5, 0.5, 0.5) in the reciprocal axes of the cell that is given, where a distortion would double the primitive cell, the phonons are merely interpolated, so an instability there could be missed."]}, "run_times": {"this_property": ["PBEsol single point, 2 runs (8 atoms, spin-polarised): 10 s (120 k-points) and 47 s (1,344 k-points) on 4 vCPUs (AMD EPYC 7R43).", "PBEsol relaxation (8 atoms, 540 k-points, spin-polarised, 6 steps): 14 s on 4 vCPUs (Intel Xeon 6975P-C).", "PBEsol DFPT electron–phonon coupling with its ground state and Boltzmann resistivity (8 atoms, 648 k-points, 24-point q-mesh, 12,288-point fine k- and q-mesh, spin-polarised): 20 min on 60 vCPUs (AMD EPYC).", "Together these used 20 vCPU-hours."]}}